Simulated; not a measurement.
{"formula": "Ba2UVS6", "space_group": "Fm-3m", "property": "relaxed structure and formation energy", "method": {"name": "r²SCAN", "program": "dft", "known_error": "On compounds of Pa to Cm in our tests, with or without rVV10, it missed over 50 measured formation enthalpies by 0.07 to 0.08 eV per atom and 147 volumes by 2.2% on average. Its competing phases and elements may have used any of our builds. Put on one zero, their energies agreed within 0.13 meV per atom in nine of ten, but about one magnetic run in fifty ended in another state."}, "notes": ["A learned potential took the relaxation's first steps, and DFT finished it. No distortion of lower symmetry was looked for, except any that an order of spins or orbitals brings, so the crystal may be unstable against one.", "The values with spin–orbit coupling rest on a further run, with no atom moved and the spins started along c. All the others leave it out. With Pa to Cm we haven't tested the coupling's effect on the formation energy against measurement, and it can differ much between functionals and between programs.", "The hull is built from a list of measured and predicted phases of these elements, in the same method. Most of those were relaxed by a learned potential and then loosely by DFT, which in a few left the potential's cell as it was.", "In our tests the cohesive energies of 22 transition metals missed by 0.4 eV per atom on average, and a compound carries its elements' errors in proportion.", "In our tests the cohesive energies of Th to Cm missed by up to 1 eV per atom.", "The states at the Fermi level are averaged over about 0.1 eV.", "The formation energy is relative to bcc Ba, α-U, bcc V and orthorhombic S₈.", "Our list of phases has no other structure of this formula, so none was compared.", "A partly filled 5f shell has several states in r²SCAN, and a calculation can end in one that is up to 0.1 eV per atom above the lowest, with another gap and another ranking of the magnetic orders.", "The moments on uranium are the spins alone, without the orbital moment, which opposes the spin and is usually as large or larger. The real moments on uranium, and their order, may be quite different, or they may vanish.", "Uranium has no stable isotope, so this crystal is radioactive.", "r²SCAN puts the filled 5f levels of uranium too high and the empty ones too low, which can close a gap, and then makes its magnetic order unreliable.", "Without a U, r²SCAN can turn an insulating sulfide or selenide with moments into a metal, as r²SCAN did GaV₄S₈ in our tests, though most such metals had no gap in HSE06 either.", "r²SCAN can give a metal moments that are too large, or that the real one lacks, and can choose the wrong order."], "caution": "Some of these results are doubtful; see the notes after them.", "values": {"formation_energy_eV_per_atom": -1.895, "energy_above_hull_meV_per_atom": 17, "cohesive_energy_eV_per_atom": 5.09, "band_gap_eV": 0.0, "states_at_fermi_level_per_eV_per_atom": 0.32, "unenhanced_sommerfeld_coefficient_mJ_per_K2_per_mol_of_atoms": 0.75, "density_g_per_cm3": 5.12, "volume_Å3_per_atom": 24.52, "magnetic_order": "ferromagnetic", "kind_of_order_is_decided_in_this_method": true, "net_moment_μB_per_formula_unit": 3.0, "formation_energy_with_spin_orbit_eV_per_atom": -1.891, "band_gap_with_spin_orbit_eV": 0.0, "states_at_fermi_level_with_spin_orbit_per_eV_per_atom": 0.32, "dimensions_of_bonding": 3, "is_polar": false, "nearest_neighbours_Å": {"V–S": 2.4, "U–S": 2.57, "Ba–S": 3.51}, "neighbours": {"Ba": "12 S at 3.51 Å [BaS₁₂ cuboctahedron]", "U": "6 S at 2.57 Å [US₆ octahedron]", "V": "6 S at 2.40 Å [VS₆ octahedron]", "S": "1 V at 2.40 Å, 1 U at 2.57 Å and 4 Ba at 3.51 Å"}, "lowest_mixture_of_other_formulas": [{"formula": "Ba3V2S7", "space_group": "P6_3", "share_of_atoms": 0.6, "formation_energy_eV_per_atom": -1.826, "structure_is_by_analogy": true}, {"formula": "BaU2S5", "space_group": "P2_1/c", "share_of_atoms": 0.4, "formation_energy_eV_per_atom": -2.042, "structure_is_from": "the Materials Project"}], "energy_above_that_mixture_meV_per_atom": 17}, "structure": {"cell": {"a": 9.935}, "sites": [["Ba", "8c", 0.25, 0.25, 0.25], ["U", "4a", 0, 0, 0], ["V", "4b", 0.5, 0.5, 0.5], ["S", "24e", 0.2588, 0, 0]], "relaxed_in": "r²SCAN", "before_relaxation": {"source": "a calculated one from the Alexandria database", "space_group": "Fm-3m", "cell": {"a": 9.935}, "sites": [["Ba", "8c", 0.25, 0.25, 0.25], ["U", "4a", 0, 0, 0], ["V", "4b", 0.5, 0.5, 0.5], ["S", "24e", 0.2582, 0, 0]]}}, "notes_on_the_results": {"notes": ["Through its 12 S, Ba shares faces with 6 Ba, 4 U and 4 V, and corners with 12 Ba. Through its 6 S, U shares faces with 8 Ba, and corners with 6 V. Through its 6 S, V shares faces with 8 Ba, and corners with 6 U.", "The V ions lie on a symmetry axis and, by a rough count from the net moment, may have their d level partly filled, and no run started from a Jahn–Teller distortion that alternates from ion to ion. So r²SCAN could have missed a gap that needs such a distortion, or an order of the orbitals or charges."]}, "run_times": {"relaxation_and_ground_state": ["The learned potential PET-OMat, first guess at the structure, which DFT may not use (10 atoms): 13 s on 4 vCPUs (AMD EPYC).", "r²SCAN single point (10 atoms, 4×4×4 k-mesh, spin-polarised): 23 s on 4 vCPUs (Intel Xeon).", "r²SCAN relaxation, 7 runs (spin-polarised): from 34 s (10 atoms, 6×6×6 k-mesh, 5 steps) to 7.8 min (40 atoms, 50 k-points, 6 steps) on 16 vCPUs, summing to 21 min.", "r²SCAN single point, 6 runs (10 atoms): from 10 s (6×6×6 k-mesh, light settings) to 34 s (8×8×8 k-mesh, spin-polarised) on 4 vCPUs (Intel Xeon), summing to 2.1 min.", "r²SCAN single point, 7 runs (spin-polarised): from 15 s (20 atoms, 108 k-points, light settings) to 63 s (20 atoms, 256 k-points) on 16 vCPUs, summing to 4.3 min.", "r²SCAN single point with band energies (10 atoms, 8×8×8 k-mesh, bands at 45 k-points, spin-polarised): 22 s on 16 vCPUs (Intel Xeon).", "r²SCAN single point with band energies (10 atoms, 8×8×8 k-mesh, bands at 5 k-points, spin-polarised): 26 s on 4 vCPUs (Intel Xeon).", "r²SCAN single point with density of states (10 atoms, 4×4×4 k-mesh, 8×8×8 k-mesh for the density of states, spin-polarised): 34 s on 4 vCPUs (Intel Xeon).", "r²SCAN+SOC single point with density of states (10 atoms, 4×4×4 k-mesh, 8×8×8 k-mesh for the density of states): 31 s on 16 vCPUs (Intel Xeon).", "Together these used 7.3 vCPU-hours."]}}